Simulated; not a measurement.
{"formula": "KNiPO4", "space_group": "Pna2_1", "property": "electric field gradients and quadrupole couplings", "method": {"name": "r²SCAN+U (U = 2.4 eV on Ni)", "program": "our DFT code", "known_error": "In our tests on 74 crystals, none a known magnet or with a U, 83 quadrupole couplings lay typically 10% from the measured ones, but small ones can be far off, and in four salts with nearly degenerate d orbitals Fe's Mössbauer splittings were mostly 1.6 to 3 times too large."}, "notes": ["The gradients are for atoms at rest. Vzz is the tensor's principal value of largest size. A coupling is the size of eQVzz/h, for the isotope's tabulated quadrupole moment Q (Stone, IAEA, INDC(NDS)-0833, 2021). A site's number counts its element's sites in the structure's order.", "The gradient at Ni is less sure than the known error says. In our repeats of gradients over 0.3 × 10²¹ V/m² that passed our other checks, our DFT code's and VASP's sizes differed by over a quarter at 17 of 48 sites of Ni and 12 of 44 of Ir, against 4% of all others.", "The gradients are those of the magnetic state, whose order, uneven filling of the orbitals or slight distortion can give a site a gradient or an asymmetry that the structure's symmetry forbids. Where it makes a site's atoms differ, the largest is given. An NQR line leaves out the hyperfine field of that order, which would split it.", "The remaining notes are on the crystal's structure and ground state.", "A real form can lie above another if it is made at high pressure or temperature. DFT can also misrank two forms, as r²SCAN puts rutile above anatase, and hcp Co above bcc.", "In our tests on oxides of divalent Mn or Ni, the gap in r²SCAN with a U was mostly too narrow, by up to 1.8 eV.", "r²SCAN+U can choose the wrong magnetic order, or give one to a crystal that really has none."], "caution": "Some of these results are doubtful; see the notes after them.", "structure": {"cell": {"a": 8.653, "b": 9.251, "c": 4.906}, "sites": [["K", "4a", -0.0006, 0.1849, 0], ["Ni", "4a", 0.154, 0.5427, 0.023], ["P", "4a", 0.2095, 0.374, 0.4569], ["O", "4a", 0.0478, 0.4161, 0.3342], ["O", "4a", 0.1827, 0.9826, 0.8121], ["O", "4a", 0.2121, 0.3858, 0.7679], ["O", "4a", 0.2459, 0.2181, 0.3731]], "relaxed_in": "r²SCAN+U (U = 2.4 eV on Ni)", "starting_structure": "a measured one from the Crystallography Open Database"}, "values": {"sites": {"K": {"Vzz_1e21_V_per_m2": 2.76, "asymmetry": 0.46, "Vzz_axis": "at 78° to its shortest bond (to O)", "isotope": "39K", "quadrupole_coupling_size_MHz": 4.02, "highest_NQR_line_MHz": 2.08}, "Ni": {"Vzz_1e21_V_per_m2": 5.83, "asymmetry": 0.38, "isotope": "61Ni", "quadrupole_coupling_size_MHz": 22.8, "highest_NQR_line_MHz": 11.7}, "P": {"Vzz_1e21_V_per_m2": 2.0, "asymmetry": 0.33}, "O1": {"Vzz_1e21_V_per_m2": 7.82, "asymmetry": 0.97, "isotope": "17O", "quadrupole_coupling_size_MHz": 4.84, "highest_NQR_line_MHz": 1.29}, "O2": {"Vzz_1e21_V_per_m2": 7.76, "asymmetry": 0.64, "isotope": "17O", "quadrupole_coupling_size_MHz": 4.8, "highest_NQR_line_MHz": 1.35}, "O3": {"Vzz_1e21_V_per_m2": 9.0, "asymmetry": 0.16, "isotope": "17O", "quadrupole_coupling_size_MHz": 5.57, "highest_NQR_line_MHz": 1.66}, "O4": {"Vzz_1e21_V_per_m2": 9.68, "asymmetry": 0.27, "isotope": "17O", "quadrupole_coupling_size_MHz": 5.99, "highest_NQR_line_MHz": 1.77}}}, "ground_state": {"method": "r²SCAN+U", "program": "our DFT code", "energy_above_hull_meV_per_atom": 28, "magnetic_order": "antiferromagnetic"}, "notes_on_the_results": {"notes": ["Where the asymmetry is near 1, Vzz's sign and axis say little.", "The remaining notes are on the crystal's structure and ground state.", "The crystal lies 28 meV per atom above another structure of this formula, one from OQMD in space group R-3."]}, "run_times": {"this_property": ["Our DFT code, r²SCAN+U single point with electric field gradients (28 atoms, 108 k-points, spin-polarised): 1.8 min on 16 vCPUs (AMD EPYC)."]}}